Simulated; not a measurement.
{"series": "The ions of ZrFₙ(NMe2), in the gas", "what_changes": "the number of F ligands, n", "about": "These values are gathered from the members' own records, and the series may have further members that aren't given here. A pair of members is compared in the methods that have both. The methods disagree on it if two put it in opposite orders, each by more than any stated margin, and it's otherwise too close to tell if one is within that margin. Signs are counted likewise. A percentage is null where the mean size is within the margin. Agreement between methods doesn't show that they're right.", "quantities": [{"quantity": "the vertical ionisation energy, in eV", "methods_and_checks": ["Single points in PySCF, in a triple-zeta basis with diffuse functions (quadruple zeta for CCSD(T)), on ωB97X-D3(BJ) structures, with a shared spin–orbit shift and, unless the value is vertical, zero-point energy. A member may never have been made. The check that follows covers only the members that are marked as within it. On 24 measured vertical ionisation energies of transition metals' compounds (d⁰ and d¹⁰ halides and oxides, metallocenes and two carbonyls), ωB97M-V is off by a mean of 0.22 eV (2.3%), which passes the limit of 5% that was set beforehand, as do its trends."], "members": [{"member": "Zr(NMe2)", "note": "The methods disagree on the spin of Zr(NMe2): the quartet is lower in r²SCAN-D4, by up to 0.06 eV. The relaxed Zr(NMe2) is taken as the doublet in every method.", "ωB97M-V": 5.84, "PBE0-D3(BJ)": 5.59, "r²SCAN-D4": 5.56, "B2GP-PLYP-D3(BJ)": 5.71, "CCSD(T)": 5.94}, {"member": "ZrF(NMe2)", "note": "The methods disagree on the spin of ZrF(NMe2): the singlet is lower in ωB97M-V, by up to 0.04 eV. The relaxed ZrF(NMe2) is taken as the triplet in every method.", "ωB97M-V": 6.21, "PBE0-D3(BJ)": 6.35, "r²SCAN-D4": 6.36, "B2GP-PLYP-D3(BJ)": 6.29, "CCSD(T)": 6.36}, {"member": "ZrF2(NMe2)", "ωB97M-V": 6.8, "PBE0-D3(BJ)": 6.83, "r²SCAN-D4": 6.79, "B2GP-PLYP-D3(BJ)": 6.77, "CCSD(T)": 6.81}, {"member": "ZrF3(NMe2)", "ωB97M-V": 9.12, "PBE0-D3(BJ)": 9.0, "r²SCAN-D4": 8.87, "B2GP-PLYP-D3(BJ)": 9.17, "CCSD(T)": 9.26}], "agreement": {"margin": 0.05, "all methods": {"on_each_member's_sign": {"agree": 4, "disagree": 0}, "on_each_pair's_order": {"agree": 6, "disagree": 0}}, "PBE0-D3(BJ) against ωB97M-V": {"on_each_member's_sign": {"agree": 4, "disagree": 0}, "on_each_pair's_order": {"agree": 6, "disagree": 0}, "mean_difference": -0.05, "mean_absolute_difference_as_percent_of_the_mean_size": 1.9, "mean_absolute_difference_in_changes_between_members_as_percent_of_their_mean_size": 12.7}, "r²SCAN-D4 against ωB97M-V": {"on_each_member's_sign": {"agree": 4, "disagree": 0}, "on_each_pair's_order": {"agree": 6, "disagree": 0}, "mean_difference": -0.0975, "mean_absolute_difference_as_percent_of_the_mean_size": 2.5, "mean_absolute_difference_in_changes_between_members_as_percent_of_their_mean_size": 14.7}, "B2GP-PLYP-D3(BJ) against ωB97M-V": {"on_each_member's_sign": {"agree": 4, "disagree": 0}, "on_each_pair's_order": {"agree": 6, "disagree": 0}, "mean_difference": -0.0075, "mean_absolute_difference_as_percent_of_the_mean_size": 1.0, "mean_absolute_difference_in_changes_between_members_as_percent_of_their_mean_size": 6.8}, "CCSD(T) against ωB97M-V": {"on_each_member's_sign": {"agree": 4, "disagree": 0}, "on_each_pair's_order": {"agree": 6, "disagree": 0}, "mean_difference": 0.1, "mean_absolute_difference_as_percent_of_the_mean_size": 1.4, "mean_absolute_difference_in_changes_between_members_as_percent_of_their_mean_size": 4.4}}}, {"quantity": "the adiabatic ionisation energy, in eV", "methods_and_checks": ["Single points in PySCF, in a triple-zeta basis with diffuse functions (quadruple zeta for CCSD(T)), on ωB97X-D3(BJ) structures, with a shared spin–orbit shift and, unless the value is vertical, zero-point energy. A member may never have been made. Each ion has the lowest form that any start reached. Other isomers weren't searched for, and may lie lower. The check that follows covers only the members that are marked as within it. On 23 measured adiabatic ionisation energies of transition metals' compounds (small oxides, carbonyls, Cp compounds and three monofluorides), ωB97M-V is off by a mean of 0.22 eV (2.9%), which passes the limit of 5% that was set beforehand, as do its trends."], "members": [{"member": "Zr(NMe2)", "note": "Zr(NMe2)⁺ has 1 new Zr–C contact at a bonding distance (2.59 Å) and 1 new Zr–H contact at a bonding distance (2.32 Å). So this value isn't comparable with an intact ion's. The methods disagree on the spin of Zr(NMe2): the quartet is lower in r²SCAN-D4, by up to 0.06 eV. The relaxed Zr(NMe2) is taken as the doublet in every method.", "ωB97M-V": 5.74, "PBE0-D3(BJ)": 5.5, "r²SCAN-D4": 5.48, "B2GP-PLYP-D3(BJ)": 5.65, "CCSD(T)": 5.88}, {"member": "ZrF(NMe2)", "note": "The methods disagree on the spin of ZrF(NMe2): the singlet is lower in ωB97M-V, by up to 0.04 eV. The relaxed ZrF(NMe2) is taken as the triplet in every method.", "ωB97M-V": 6.0, "PBE0-D3(BJ)": 6.08, "r²SCAN-D4": 6.05, "B2GP-PLYP-D3(BJ)": 6.01, "CCSD(T)": 6.04}, {"member": "ZrF2(NMe2)", "ωB97M-V": 6.66, "PBE0-D3(BJ)": 6.68, "r²SCAN-D4": 6.67, "B2GP-PLYP-D3(BJ)": 6.65, "CCSD(T)": 6.69}, {"member": "ZrF3(NMe2)", "ωB97M-V": 8.45, "PBE0-D3(BJ)": 8.36, "r²SCAN-D4": 8.27, "B2GP-PLYP-D3(BJ)": 8.52, "CCSD(T)": 8.59}], "agreement": {"margin": 0.05, "all methods": {"on_each_member's_sign": {"agree": 4, "disagree": 0}, "on_each_pair's_order": {"agree": 6, "disagree": 0}}, "PBE0-D3(BJ) against ωB97M-V": {"on_each_member's_sign": {"agree": 4, "disagree": 0}, "on_each_pair's_order": {"agree": 6, "disagree": 0}, "mean_difference": -0.0575, "mean_absolute_difference_as_percent_of_the_mean_size": 1.6, "mean_absolute_difference_in_changes_between_members_as_percent_of_their_mean_size": 12.2}, "r²SCAN-D4 against ωB97M-V": {"on_each_member's_sign": {"agree": 4, "disagree": 0}, "on_each_pair's_order": {"agree": 6, "disagree": 0}, "mean_difference": -0.095, "mean_absolute_difference_as_percent_of_the_mean_size": 1.9, "mean_absolute_difference_in_changes_between_members_as_percent_of_their_mean_size": 12.7}, "B2GP-PLYP-D3(BJ) against ωB97M-V": {"on_each_member's_sign": {"agree": 4, "disagree": 0}, "on_each_pair's_order": {"agree": 6, "disagree": 0}, "mean_difference": -0.005, "mean_absolute_difference_as_percent_of_the_mean_size": 0.7, "mean_absolute_difference_in_changes_between_members_as_percent_of_their_mean_size": 5.7}, "CCSD(T) against ωB97M-V": {"on_each_member's_sign": {"agree": 4, "disagree": 0}, "on_each_pair's_order": {"agree": 6, "disagree": 0}, "mean_difference": 0.0875, "mean_absolute_difference_as_percent_of_the_mean_size": 1.3, "mean_absolute_difference_in_changes_between_members_as_percent_of_their_mean_size": 4.9}}}, {"quantity": "the adiabatic electron affinity, in eV", "methods_and_checks": ["Single points in PySCF, in a triple-zeta basis with diffuse functions (quadruple zeta for CCSD(T)), on ωB97X-D3(BJ) structures, with a shared spin–orbit shift and, unless the value is vertical, zero-point energy. A member may never have been made. Each ion has the lowest form that any start reached. Other isomers weren't searched for, and may lie lower. The check that follows covers only the members that are marked as within it. On 36 measured adiabatic electron affinities of transition metals' compounds (mostly oxides and carbonyls, with only two halides), ωB97M-V is off by a mean of 0.20 eV (9.8%), which passes the limit of 12% that was set beforehand, as do its trends."], "members": [{"member": "Zr(NMe2)", "note": "The methods disagree on the spin of Zr(NMe2): the quartet is lower in r²SCAN-D4, by up to 0.06 eV. The relaxed Zr(NMe2) is taken as the doublet in every method. In the reference determinant of B2GP-PLYP-D3(BJ), Zr(NMe2)⁻ is a mixture of spins (⟨S²⟩ is 2.20, against 2.00 for a pure triplet), which makes B2GP-PLYP-D3(BJ) less sure.", "ωB97M-V": 0.42, "PBE0-D3(BJ)": 0.56, "r²SCAN-D4": 0.59, "B2GP-PLYP-D3(BJ)": 0.33, "CCSD(T)": 0.42}, {"member": "ZrF(NMe2)", "note": "The methods disagree on the spin of ZrF(NMe2): the singlet is lower in ωB97M-V, by up to 0.04 eV. The relaxed ZrF(NMe2) is taken as the triplet in every method.", "ωB97M-V": 0.77, "PBE0-D3(BJ)": 0.58, "r²SCAN-D4": 0.56, "B2GP-PLYP-D3(BJ)": 0.7, "CCSD(T)": 0.86}, {"member": "ZrF2(NMe2)", "ωB97M-V": 0.57, "PBE0-D3(BJ)": 0.48, "r²SCAN-D4": 0.43, "B2GP-PLYP-D3(BJ)": 0.6, "CCSD(T)": 0.71}, {"member": "ZrF3(NMe2)", "ωB97M-V": 0.23, "PBE0-D3(BJ)": 0.2, "r²SCAN-D4": 0.25, "B2GP-PLYP-D3(BJ)": 0.19, "CCSD(T)": 0.25}], "agreement": {"margin": 0.05, "all methods": {"on_each_member's_sign": {"agree": 4, "disagree": 0}, "on_each_pair's_order": {"agree": 4, "disagree": 1, "too_close_to_tell": 1}}, "PBE0-D3(BJ) against ωB97M-V": {"on_each_member's_sign": {"agree": 4, "disagree": 0}, "on_each_pair's_order": {"agree": 4, "disagree": 1, "too_close_to_tell": 1}, "mean_difference": -0.0425, "mean_absolute_difference_as_percent_of_the_mean_size": 22.6, "mean_absolute_difference_in_changes_between_members_as_percent_of_their_mean_size": 59.3}, "r²SCAN-D4 against ωB97M-V": {"on_each_member's_sign": {"agree": 4, "disagree": 0}, "on_each_pair's_order": {"agree": 4, "disagree": 1, "too_close_to_tell": 1}, "mean_difference": -0.04, "mean_absolute_difference_as_percent_of_the_mean_size": 27.1, "mean_absolute_difference_in_changes_between_members_as_percent_of_their_mean_size": 73.4}, "B2GP-PLYP-D3(BJ) against ωB97M-V": {"on_each_member's_sign": {"agree": 4, "disagree": 0}, "on_each_pair's_order": {"agree": 6, "disagree": 0}, "mean_difference": -0.0425, "mean_absolute_difference_as_percent_of_the_mean_size": 11.6, "mean_absolute_difference_in_changes_between_members_as_percent_of_their_mean_size": 22.0}, "CCSD(T) against ωB97M-V": {"on_each_member's_sign": {"agree": 4, "disagree": 0}, "on_each_pair's_order": {"agree": 6, "disagree": 0}, "mean_difference": 0.0625, "mean_absolute_difference_as_percent_of_the_mean_size": 12.6, "mean_absolute_difference_in_changes_between_members_as_percent_of_their_mean_size": 27.7}}}, {"quantity": "the peak of the total cross section for ionisation by electrons, in Å²", "methods_and_checks": ["The binary-encounter-Bethe (BEB) model, on PySCF's Hartree–Fock orbitals with its threshold moved to DFT's ionisation energy, or on G₀W₀'s levels from ωB97X-D3(BJ). Both have core potentials beyond Ne. On 1 measured peak cross section of a transition metal's compound, BEB on Hartree–Fock's levels is off by 0.30 Å² (2.0%), but that is too few to judge."], "members": [{"member": "Zr(NMe2)", "note": "The methods disagree on the spin of Zr(NMe2): the quartet is lower in r²SCAN-D4, by up to 0.06 eV. The relaxed Zr(NMe2) is taken as the doublet in every method.", "BEB on Hartree–Fock's levels": 13.9, "BEB on G₀W₀'s levels": 16.0}, {"member": "ZrF(NMe2)", "note": "The methods disagree on the spin of ZrF(NMe2): the singlet is lower in ωB97M-V, by up to 0.04 eV. The relaxed ZrF(NMe2) is taken as the triplet in every method.", "BEB on Hartree–Fock's levels": 13.4, "BEB on G₀W₀'s levels": 15.5}, {"member": "ZrF2(NMe2)", "BEB on Hartree–Fock's levels": 13.2, "BEB on G₀W₀'s levels": 15.3}, {"member": "ZrF3(NMe2)", "BEB on Hartree–Fock's levels": 13.1, "BEB on G₀W₀'s levels": 15.4}], "agreement": {"BEB on G₀W₀'s levels against BEB on Hartree–Fock's levels": {"on_each_member's_sign": {"agree": 4, "disagree": 0}, "on_each_pair's_order": {"agree": 5, "disagree": 1}, "mean_difference": 2.15, "mean_absolute_difference_as_percent_of_the_mean_size": 16.0, "mean_absolute_difference_in_changes_between_members_as_percent_of_their_mean_size": 23.1}}}, {"quantity": "the mean static electronic polarisability, in Å³", "methods_and_checks": ["ωB97M-V without its VV10 term, in PySCF, with all electrons in x2c-TZVPPall and diffuse functions. The polarisability is the electronic part alone, from the dipole in small static fields. The check that follows covers only the members that are marked as within it. On 16 measured polarisabilities (of hydrides, halides, three metallocenes and OsO4), ωB97M-V is off by a mean of 0.31 Å³ (3.6%), which passes the limit of 6% that was set beforehand, as do its trends."], "members": [{"member": "Zr(NMe2)", "note": "The methods disagree on the spin of Zr(NMe2): the quartet is lower in r²SCAN-D4, by up to 0.06 eV. The relaxed Zr(NMe2) is taken as the doublet in every method.", "ωB97M-V": 22.6}, {"member": "ZrF(NMe2)", "note": "The methods disagree on the spin of ZrF(NMe2): the singlet is lower in ωB97M-V, by up to 0.04 eV. The relaxed ZrF(NMe2) is taken as the triplet in every method.", "ωB97M-V": 17.1}, {"member": "ZrF2(NMe2)", "ωB97M-V": 12.6}, {"member": "ZrF3(NMe2)", "ωB97M-V": 10.7}]}]}